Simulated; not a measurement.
{"formula": "CrPt3", "space_group": "Pm-3m", "property": "relaxed structure and ground state", "method": {"name": "rVV10", "program": "VASP 6.6.1", "in_general": "The crystal is relaxed with density functional theory in VASP, a plane-wave PAW code, using rVV10, a nonlocal van der Waals functional, with spin. DFT starts from a learned potential's guess (PET-MAD or PET-OMat) where that lies near the starting structure, and from the starting structure too where the guess goes far. A few collinear magnetic orders are tried wherever a moment survives, and the relaxation keeps the starting symmetry unless such an order lowers it. All this is at 0 K, for perfectly ordered crystals, without zero-point energy, spin–orbit coupling or a Hubbard U. VASP gives the energies, forces and stresses, and our own optimiser moves the atoms and the cell, with the stress corrected for the finite cutoff.", "caveats": ["This functional's exchange is a GGA's, which makes a magnetic insulator's gap far too narrow, or closes it. In our test rev-vdW-DF2 gave NiCl₂ 1.0 eV, where HSE06 gave 4.2."]}, "notes": ["This functional's exchange is a GGA's, which makes a magnetic insulator's gap far too narrow, or closes it. In our test rev-vdW-DF2 gave NiCl₂ 1.0 eV, where HSE06 gave 4.2."], "values": {"volume_Å3_per_atom": 15.46, "density_g_per_cm3": 17.11, "formation_energy_eV_per_atom": -0.204, "band_gap_eV": 0.0, "magnetic_order": "ferromagnetic", "net_spin_moment_μB_per_formula_unit": 2.7, "largest_atomic_spin_moment_μB": 2.72}, "structure": {"cell": {"a": 3.954}, "sites": [["Cr", "1a", 0, 0, 0], ["Pt", "3c", 0, 0.5, 0.5]], "relaxed_in": "rVV10", "starting_structure": "a measured one from the Crystallography Open Database", "before_relaxation": {"space_group": "Pm-3m", "cell": {"a": 3.873}, "sites": [["Cr", "1a", 0, 0, 0], ["Pt", "3c", 0, 0.5, 0.5]]}}, "measured": ["Measured at an unlisted temperature: a = 3.873 Å (Bronger and Klemm, Zeitschrift für anorganische und allgemeine Chemie 319, 58, 1962; COD 1524103). The relaxed volume is 6.4% larger."], "notes_on_the_results": {"notes": ["Relaxed CrPt₃: space group Pm-3m, 4 atoms in the primitive cell, 15.46 Å³ per atom, 17.11 g/cm³", "Neighbours: Cr has 12 Pt at 2.80 Å [cuboctahedron]. Pt has 4 Cr at 2.80 Å and 8 Pt at 2.80 Å [cuboctahedron]. The shortest Cr–Cr distance is 3.95 Å.", "Formation energy: −0.204 eV per atom, from antiferromagnetic bcc Cr (space group Im-3m) and fcc Pt (space group Fm-3m).", "Magnetism: ferromagnetic, with a net moment of 2.70 μB per formula unit (μ₀M = 0.508 T). The moments within atomic spheres, whose radii are about 0.4 of each atom's shortest bond and so grow with it, are Cr 2.72, Pt −0.04 μB.", "This is the lowest state found from six collinear starts. On the structure relaxed from parallel spins, rougher runs with fewer k-points give the states these energies in meV per Cr, by the share of Cr–Cr pairs that are opposed: parallel, 0; 1/6 at 3.95 Å, +30; all at 3.95 Å, +67; 1/3 at 3.95 Å, +134. With each relaxed and with the full k-points, the best other state lies 25 meV per Cr higher. The list leaves out further states, from +149 up.", "Band gap (rVV10): none, so it is a metal. The density of states at the Fermi level, averaged over about 0.1 eV, is 1.36 per eV per atom. Its spin polarisation is 55%, in favour of the majority spin."]}, "run_times": {"this_calculation": ["VASP, rVV10 single point, 9 runs: from 19 s (4 atoms, 500 k-points, light settings) to 2.4 min (8 atoms, 7×7×7 k-mesh, spin-polarised) on 16 vCPUs, summing to 8.0 min.", "VASP, rVV10 single point, 2 runs (16 atoms, spin-polarised): 3.7 min (128 k-points, light settings) and 6.8 min (512 k-points) on 32 vCPUs (AMD EPYC).", "The learned potential PET-OMat, finite-difference Hessian to precondition DFT's relaxation, 4 runs: from 7 s (4 atoms) to 8 s (16 atoms) on 4 vCPUs (Intel Xeon), summing to 29 s.", "VASP, rVV10 relaxation, 3 runs (spin-polarised, 3 steps): from 1.8 min (4 atoms, 500 k-points) to 4.6 min (4 atoms, 2,048 k-points) on 16 vCPUs, summing to 10 min.", "VASP, rVV10 relaxation (16 atoms, 98 k-points, spin-polarised, 4 steps): 9.8 min on 32 vCPUs (AMD EPYC).", "VASP, rVV10 single point with band energies (4 atoms, 2,048 k-points, bands at 100 k-points, spin-polarised): 79 s on 16 vCPUs (AMD EPYC).", "Together these used 16 vCPU-hours."]}}